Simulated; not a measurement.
{"formula": "TiW4", "space_group": "C2/m", "property": "relaxed structure and formation energy", "method": {"name": "r²SCAN", "program": "our DFT code", "known_error": "On alloys and other crystals with few anions or none in our tests, it missed measured formation enthalpies by 0.05 eV per atom and volumes by 1.5% on average. Its competing phases and elements may have used one too. Put on one zero, their energies agreed within 0.13 meV per atom in nine of ten, but about one magnetic run in fifty ended in another state."}, "notes": ["A learned potential took the relaxation's first steps, and DFT finished it. No distortion of lower symmetry was looked for, except any that an order of spins or orbitals brings, so the crystal may be unstable against one.", "The values with spin–orbit coupling rest on a further run, with no atom moved and the spins started along c. All the others leave it out. In our tests on six compounds, our DFT code and VASP differed by 0.01 eV per atom on average in the coupling's effect on the formation energy.", "The hull is built from a list of measured and predicted phases of these elements, in the same method. Most of those were relaxed by a learned potential and then loosely by DFT, which in a few left the potential's cell as it was.", "In our tests the cohesive energies of 22 transition metals missed by 0.4 eV per atom on average, and a compound carries its elements' errors in proportion.", "The states at the Fermi level are averaged over about 0.1 eV.", "A label such as W1 counts that element's sites, in the structure's order.", "The formation energy is relative to ω-Ti (lower in r²SCAN than its usual form) and bcc W."], "caution": "Some of these results are doubtful; see the notes after them.", "values": {"formation_energy_eV_per_atom": -0.057, "energy_above_hull_meV_per_atom": 28, "cohesive_energy_eV_per_atom": 7.37, "band_gap_eV": 0.0, "states_at_fermi_level_per_eV_per_atom": 0.55, "unenhanced_sommerfeld_coefficient_mJ_per_K2_per_mol_of_atoms": 1.29, "density_g_per_cm3": 16.4, "volume_Å3_per_atom": 15.86, "magnetic_order": "antiferromagnetic", "kind_of_order_is_decided_in_this_method": false, "net_moment_μB_per_formula_unit": 0.0, "formation_energy_with_spin_orbit_eV_per_atom": -0.044, "band_gap_with_spin_orbit_eV": 0.0, "states_at_fermi_level_with_spin_orbit_per_eV_per_atom": 0.57, "dimensions_of_bonding": 3, "is_polar": false, "nearest_neighbours_Å": {"W–W": 2.72, "Ti–W": 2.73}, "neighbours": {"Ti": "12 W (6 at 2.73 to 2.75 and 6 at 3.14 to 3.16 Å) and 2 Ti at 2.76 Å", "W1": "12 W (7 at 2.72 to 2.76 and 5 at 3.15 to 3.19 Å) and 2 Ti at 2.73 and 3.14 Å", "W2": "10 W (6 at 2.72 to 2.76 and 4 at 3.16 to 3.20 Å) and 4 Ti (2 at 2.75 and 2 at 3.16 Å)"}, "lowest_mixture_of_other_formulas": [{"formula": "TiW5", "space_group": "Cmmm", "share_of_atoms": 0.96, "formation_energy_eV_per_atom": -0.078, "structure_is_by_analogy": true}, {"formula": "Ti", "share_of_atoms": 0.04}], "energy_above_that_mixture_meV_per_atom": 18}, "structure": {"cell": {"a": 12.998, "b": 4.473, "c": 2.756, "beta": 98.16}, "sites": [["Ti", "2a", 0, 0, 0], ["W", "4i", 0.1994, 0, 0.7912], ["W", "4i", 0.3992, 0, 0.591]], "relaxed_in": "r²SCAN", "before_relaxation": {"source": "a calculated one from the Alexandria database", "space_group": "C2/m", "cell": {"a": 13.025, "b": 4.482, "c": 2.781, "beta": 98.33}, "sites": [["Ti", "2a", 0, 0, 0], ["W", "4i", 0.1992, 0, 0.7921], ["W", "4i", 0.3994, 0, 0.593]]}}, "notes_on_the_results": {"notes": ["The crystal lies 28 meV per atom above another structure of this formula, one from our own calculations in space group R-3m. That structure has a formation energy of −0.085 eV per atom and 15.8 Å³ per atom, and is listed with 5 atoms in its primitive cell. On its own mesh of k-points, that structure's gap is zero in r²SCAN.", "The relaxed crystal is itself among the listed phases, one from Alexandria.", "The magnetic order is undecided, since the lowest states are too close to rank with confidence. DFT often gives a metal weak moments that the real one lacks, so this one's may not be real."]}, "run_times": {"relaxation_and_ground_state": ["The learned potential PET-MAD, first guess at the structure, which DFT may not use (5 atoms): 13 s on 4 vCPUs (AMD EPYC).", "Our DFT code, r²SCAN single point, 8 runs: from 5 s (5 atoms, 120 k-points, spin-polarised) to 35 s (5 atoms, 1,248 k-points, spin-polarised) on 4 vCPUs, summing to 2.4 min.", "Our DFT code, r²SCAN single point, 4 runs (spin-polarised): from 9 s (5 atoms, 1,080 k-points) to 21 s (10 atoms, 240 k-points, light settings) on 16 vCPUs, summing to 67 s.", "Our DFT code, r²SCAN single point (10 atoms, 624 k-points, spin-polarised): 4 s on one H100 GPU.", "Our DFT code, r²SCAN relaxation, 3 runs (5 atoms): from 11 s (480 k-points, 6 steps) to 44 s (480 k-points, spin-polarised, 6 steps) on 4 vCPUs (Intel Xeon), summing to 87 s.", "Our DFT code, r²SCAN relaxation (10 atoms, 624 k-points, spin-polarised, 5 steps): 5 s on one H100 GPU.", "Our DFT code, r²SCAN relaxation (5 atoms, 1,248 k-points, spin-polarised, 5 steps): 32 s on 16 vCPUs (AMD EPYC).", "Our DFT code, r²SCAN single point with band energies, 2 runs (10 atoms, 624 k-points, bands at 397 k-points, spin-polarised): 32 s each on 16 vCPUs (AMD EPYC).", "Our DFT code, r²SCAN single point with density of states (10 atoms, 132 k-points, 1,056-point k-mesh for the density of states, spin-polarised): 30 s on 16 vCPUs (Intel Xeon).", "Our DFT code, r²SCAN+SOC single point with density of states (10 atoms, 132 k-points, 1,056-point k-mesh for the density of states): 3.5 min on 16 vCPUs (AMD EPYC).", "Together these used 2.1 vCPU-hours and 8 s of an H100."]}}